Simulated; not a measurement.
{"formula": "Zr6ZnIn5", "space_group": "Cmmm", "property": "optical response and colour of a metal", "method": {"name": "r²SCAN", "program": "dft", "known_error": "In our tests on 21 metals, its reflectance near 633 nm missed the measured one by 4 percentage points in the median, but by 19 to 28 in copper, TiN and AuAl₂, and in an earlier test by 38 in VN."}, "notes": ["The spectrum is that of independent particles, without local fields or spin–orbit coupling. The free electrons' damping isn't calculated, but taken as 0.1 eV. The transitions between bands are smeared by 0.1 eV, and their lifetimes, which would smooth peaks and dips, are left out.", "A reflectance is a flat surface's at normal incidence, and the colour is that of its mirror reflection in daylight. They and ε are means over polarisations. The film is free-standing and has that mean ε, and the sunlight is AM1.5G. The sphere is far smaller than the wavelength, and a value for a range is a mean over photon energy. The dip is the lowest clear local minimum from 390 to 750 nm, and its place is only rough.", "The lowest plasmon is taken as the first energy at which ε₁ rises through zero with an ε₂ under 2, or under 5 if that zero is sharp. The strongest peak of energy loss can lie far higher. Over 8 eV ε₁ often grazes zero, so the plasmon can be many eV wide, and another zero could have counted. Its energy hasn't been tested against measurement."], "values": {"unscreened_plasma_energy_of_free_electrons_eV": 4.46, "least_unscreened_plasma_energy_over_polarisations_eV": 3.24, "polarisation_of_plasmon_and_onset": "along a", "lowest_plasmon_eV": 14.31, "interband_onset_eV": null, "reflectance_percent": {"450 nm": 45, "550 nm": 44, "633 nm": 47, "650 nm": 48}, "permittivity_at_633_nm": {"ε1": 2.9, "ε2": 16}, "dip_in_reflectance": {"wavelength_nm": 530, "reflectance_percent": 44}, "interband_ε2": {"0.5 eV": 38, "0.75 eV": 26, "1 eV": 21, "1.25 eV": 18, "1.5 eV": 17, "2 eV": 16, "3 eV": 16, "5 eV": 12}, "colour_CIELAB": {"L*": 73, "a*": 3, "b*": -1, "C*": 3}, "sunlight_absorbed_by_an_opaque_piece_percent": 47, "daylight_through_a_10_nm_film_percent": 30, "width_of_hyperbolic_range_eV": 0.0, "absorption_of_a_small_sphere_in_water_um2_per_um3": {"400 to 700 nm": 14, "700 to 1350 nm": 7.2}, "mean_interband_ε2_from_800_to_2500_nm": 23}, "structure": {"cell": {"a": 4.41, "b": 13.254, "c": 8.771}, "sites": [["Zr", "4k", 0, 0, 0.242], ["Zr", "8n", 0, 0.3347, 0.2441], ["Zn", "2b", 0.5, 0, 0], ["In", "2c", 0.5, 0, 0.5], ["In", "4i", 0, 0.163, 0], ["In", "4j", 0, 0.1666, 0.5]], "relaxed_in": "r²SCAN", "starting_structure": "a calculated one from the Alexandria database"}, "ground_state": {"method": "r²SCAN", "program": "dft", "energy_above_hull_meV_per_atom": 18, "magnetic_order": "none"}, "notes_on_the_results": {"notes": ["The free electrons' plasma energy is 4.46 eV (5.0 along a, 5.0 along b and 3.2 along c). The plasmon is given for light polarised along a, where the crystal conducts best. That polarisation's ε₁ first rises through zero at 1.38 eV, but with an ε₂ of 17 that is too damped to count as a plasmon. The lowest zero that is sharp, or has little loss, is the plasmon at 14.31 eV.", "For light polarised along a, the ε₂ of the transitions between bands is already over 1 at 0.3 eV, the lowest energy that is looked at, so no onset is given. A clear window, in which it stays under 1 just above the plasmon, is looked for only where the plasmon lies under 5 eV.", "The absorption of a small sphere of it in water has no strong, clear peak between 0.5 and 5 eV, but rises to 40 μm² per μm³ by 5 eV. The sphere's plasmon needs ε₁ near −3.5 and a small ε₂.", "From 3.39 eV to 6.00 eV, ε₁ is negative for one polarisation and positive for another, and that is the widest of several such stretches. But to count as hyperbolic it has to be larger in size than ε₂ in both, and no such range is 0.05 eV wide. Within that stretch it comes nearest at 4.98 eV, where ε is −2.5 + 13i along a, −2.9 + 13i along b and 2.2 + 10i along c."]}, "run_times": {"this_property": ["r²SCAN single point with independent-particle optics (12 atoms, 240 k-points, 60-point k-mesh for the optics, 180 bands, k·p interpolation between the k-points): 2.9 min on 4 vCPUs (AMD EPYC)."]}}